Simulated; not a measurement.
{"formula": "C18H18Cl2N2", "space_group": "P2_1/c", "property": "orbital make-up of the electronic states", "method": {"name": "r²SCAN+rVV10, with Löwdin's projections of the states", "program": "our DFT code", "known_error": "In our tests on 61 crystals, our DFT code and VASP agreed within 0.05 eV on a centre and 1 point on a share nine times in ten, but another choice of orbitals often changes a share by 10 to 60% of itself, and typically moves a centre by 0.1 eV, or by 0.3 for an early metal's d and 0.7 for a metal's p."}, "notes": ["Our DFT code projects the states on free atoms' orbitals, made orthogonal by Löwdin's method, and our own script averages over energy, so counts and shares are approximate.", "A shell's centre is the mean energy of the middle 80% of its filled states, over all its element's atoms, and its marks are the means around their 10% and 90% points. Its count includes its share of the bonds, so a formally empty shell has one too.", "What a shell has below the lowest energy that is counted, as in the 2s bands of N, O and F, is left out, so its count can be short.", "Energies are from the valence-band top, and states are counted down to −12 eV. A shell may have gaps between its marks, so its centre is a mean and needn't be a level. Weight in a distant band can pull a mark far out, and the centre too.", "The shares of the highest filled and the lowest empty state are means over any states that are degenerate with them. Those within 0.3 eV can differ, since a flatter band nearby can outweigh that state.", "The rest of the states lies in shells that aren't named, such as most elements' outer s, or in no orbital, as between the atoms.", "The remaining notes are on the crystal's structure and ground state.", "In a crystal of molecules, the gap in r²SCAN+rVV10 was typically 35 to 45% narrower than by G₀W₀ in our tests."], "structure": {"cell": {"a": 7.589, "b": 7.131, "c": 15.94, "beta": 114.91}, "sites": [["C", "4e", 0.0156, 0.0796, 0.0326], ["C", "4e", 0.1159, 0.7453, 0.5025], ["C", "4e", 0.1803, 0.5352, 0.7927], ["C", "4e", 0.2115, 0.1985, 0.1805], ["C", "4e", 0.2336, 0.1539, 0.2706], ["C", "4e", 0.2684, 0.1253, 0.6617], ["C", "4e", 0.3063, 0.205, 0.8369], ["C", "4e", 0.3421, -0.0096, 0.7304], ["C", "4e", 0.3607, 0.0289, 0.8192], ["H", "4e", 0.0483, 0.528, 0.8043], ["H", "4e", 0.1017, 0.6587, 0.947], ["H", "4e", 0.0813, 0.6802, 0.0536], ["H", "4e", 0.1534, 0.6318, 0.7357], ["H", "4e", 0.266, 0.6981, 0.5386], ["H", "4e", 0.2559, 0.0966, 0.5927], ["H", "4e", 0.2956, 0.5909, 0.8558], ["H", "4e", 0.3842, 0.6459, 0.2149], ["H", "4e", 0.4177, 0.574, 0.374], ["N", "4e", 0.1519, 0.0578, 0.1139], ["Cl", "4e", 0.3311, 0.249, 0.4491]], "relaxed_in": "r²SCAN+rVV10", "starting_structure": "a measured one from the Crystallography Open Database"}, "values": {"filled_shells": {"C 2p": {"electrons_per_atom": 2.8, "centre_eV": -4.85, "lower_mark_eV": -8.6, "upper_mark_eV": -1.2}, "H 1s": {"electrons_per_atom": 0.7, "centre_eV": -5.15, "lower_mark_eV": -8.7, "upper_mark_eV": -3.2}, "N 2p": {"electrons_per_atom": 3.5, "centre_eV": -3.61, "lower_mark_eV": -9.1, "upper_mark_eV": -0.3}, "Cl 3p": {"electrons_per_atom": 5.1, "centre_eV": -3.41, "lower_mark_eV": -6.6, "upper_mark_eV": -1.7}}, "shares_within_0.3_eV_of_the_valence_band_top_percent": {"C 2p": 62, "N 2p": 28, "H 1s": 2, "Cl 3p": 1, "the rest": 6}, "shares_within_0.3_eV_of_the_conduction_band_bottom_percent": {"C 2p": 54, "N 2p": 37, "H 1s": 4, "the rest": 4}, "shares_of_the_highest_filled_state_percent": {"C 2p": 57, "N 2p": 32, "H 1s": 2, "Cl 3p": 1, "the rest": 8}, "shares_of_the_lowest_empty_state_percent": {"C 2p": 55, "N 2p": 36, "H 1s": 4, "the rest": 5}}, "ground_state": {"method": "r²SCAN+rVV10", "program": "our DFT code", "energy_above_hull_meV_per_atom": 238, "magnetic_order": "none"}, "notes_on_the_results": {"notes": ["The remaining notes are on the crystal's structure and ground state.", "Its volume ends 9% smaller than in the measured structure from which it began. The calculation leaves out thermal and zero-point expansion."]}, "run_times": {"this_property": ["Our DFT code, r²SCAN+rVV10 single point with density of states (80 atoms, 48 k-points, 256-point k-mesh for the density of states): 7.5 min on 16 vCPUs (Intel Xeon)."]}}